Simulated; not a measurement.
{"formula": "Rb2(OH)Br", "space_group": "P2_1/m", "property": "Seebeck coefficient against doping and temperature", "of": {"carriers": "electrons"}, "method": {"name": "Boltzmann equation at a constant relaxation time, on HSE06's bands with spin–orbit coupling, as our own script fitted them to its levels and r²SCAN's", "program": "The DFT code and BoltzTraP2 26.3.1", "known_error": "In our only tests with gaps over 1 eV in r²SCAN, on three oxides and TiCoSb, whose gaps reach 2.2 eV, it fell short of all 14 measured coefficients, typically by a third. Our checks add no k-points between the lines that a note describes, so a value can occasionally be off by several times what they show, above all where many bands cross near an edge, as in a supercell."}, "notes": ["Each mass is that of one parabolic band with as many electrons and the same conductivity or Seebeck coefficient.", "The values without an axis are for grains of all orientations side by side. In so low a symmetry the axes are the conductivity's principal ones, which are found anew at each doping and temperature.", "While one sign of carrier conducts, the coefficient depends on how the relaxation time changes with energy, and not on its length. The second set of values has scattering in proportion to the density of states, which in doped crystals missed measurements by more, nearly always falling short, and sometimes had the wrong sign.", "The highest power factor is sought among the dopings of 10¹⁷ to 10²¹ per cm³ that give the coefficient the carriers' own sign, and leave the Fermi level within 0.5 eV of the gap.", "Doping only moves the Fermi level in the static crystal's bands, which is crude at 10²¹ per cm³. Phonon drag and polarons are left out, and whether the crystal can be so doped or so heated isn't calculated.", "The remaining notes are on the crystal's structure and ground state.", "The gap in r²SCAN+rVV10 is typically 20 to 30% too narrow, by our tests."], "caution": "Some of these results are doubtful; see the notes after them.", "values": {"net_doping_per_cm3": [1e+18, 1e+19, 1e+20, 1e+21], "seebeck_coefficient_microvolt_per_K": {"300 K": [-374, -186, -56, null], "600 K": [-464, -270, -104, null], "900 K": [-518, -322, -143, null]}, "seebeck_coefficient_with_scattering_by_density_of_states_microvolt_per_K": {"300 K": [-330, -147, -35, null], "600 K": [-417, -225, -71, null], "900 K": [-469, -274, -102, null]}, "seebeck_coefficient_by_axis_microvolt_per_K": {"best conducting": {"300 K": [-374, -186, -56, null], "600 K": [-465, -271, -105, null], "900 K": [-519, -323, -144, null]}, "second": {"300 K": [-374, -186, -56, null], "600 K": [-464, -270, -104, null], "900 K": [-518, -322, -143, null]}, "third": {"300 K": [-374, -186, -56, null], "600 K": [-464, -270, -104, null], "900 K": [-518, -322, -143, null]}}, "conductivity_over_relaxation_time_1e18_per_ohm_m_s": {"300 K": [0.07, 0.7, 6.6, null], "600 K": [0.068, 0.68, 6.5, null], "900 K": [0.066, 0.66, 6.4, null]}, "conductivity_over_relaxation_time_by_axis_1e18_per_ohm_m_s": {"best conducting": {"300 K": [0.073, 0.72, 6.9, null], "600 K": [0.071, 0.7, 6.8, null], "900 K": [0.069, 0.69, 6.7, null]}, "second": {"300 K": [0.069, 0.68, 6.5, null], "600 K": [0.067, 0.66, 6.4, null], "900 K": [0.065, 0.65, 6.2, null]}, "third": {"300 K": [0.069, 0.68, 6.4, null], "600 K": [0.067, 0.66, 6.4, null], "900 K": [0.065, 0.65, 6.2, null]}}, "fermi_level_above_the_conduction_band_bottom_eV": {"300 K": [-0.05, 0.03, 0.19, null], "600 K": [-0.15, -0.02, 0.18, null], "900 K": [-0.27, -0.09, 0.16, null]}, "conductivity_mass_in_electron_masses": {"300 K": [0.4, 0.41, 0.43, null], "600 K": [0.41, 0.42, 0.43, null], "900 K": [0.43, 0.43, 0.44, null]}, "seebeck_mass_in_electron_masses": {"300 K": [0.39, 0.4, 0.41, null], "600 K": [0.4, 0.4, 0.41, null], "900 K": [0.4, 0.4, 0.41, null]}, "highest_power_factor_over_relaxation_time_1e10_W_per_m_K2_s": {"300 K": 2.6, "600 K": 7.3, "900 K": 13}, "doping_at_that_power_factor_per_cm3": {"300 K": 2e+19, "600 K": 6e+19, "900 K": 1e+20}, "seebeck_coefficient_at_that_power_factor_microvolt_per_K": {"300 K": -130, "600 K": -132, "900 K": -136}, "gap_of_these_bands_eV": 5.0}, "structure": {"cell": {"a": 6.848, "b": 4.43, "c": 8.845, "beta": 108.38}, "sites": [["Rb", "2e", 0.207, 0.25, 0.3831], ["Rb", "2e", 0.2175, 0.25, 0.9643], ["O", "2e", 0.808, 0.25, 0.8291], ["H", "2e", 0.6595, 0.25, 0.7886], ["Br", "2e", 0.6764, 0.25, 0.3016]], "relaxed_in": "r²SCAN+rVV10", "starting_structure": "a calculated one from the Materials Project"}, "ground_state": {"method": "r²SCAN+rVV10", "program": "dft", "energy_above_hull_meV_per_atom": 9, "magnetic_order": "none"}, "notes_on_the_results": {"notes": ["The bands are r²SCAN's, corrected by a fit to HSE06's own levels at 48 k-points. Near the edges the fit misses a point that is left out of it by about 6 meV, on average.", "The bands have a gap of 5.00 eV, against a gap of 4.14 eV in r²SCAN with spin–orbit coupling.", "Within 0.3 eV of their bottom, the conduction bands have minima at Γ (one valley).", "The sums count the calculated bands' states within 1.2 eV of the band edges, with BoltzTraP2's limit on the Fermi function's argument (fd._FD_XMAX) set to 60. For the second set, our script finds the mean squared velocity at each energy in bins of 0.005 meV, on up to eight randomly shifted k-meshes.", "BoltzTraP2 interpolated the bands from 609 k-points that symmetry leaves distinct, and misses further points near the edges by about 1 meV. The crystal's lattice planes lie up to 8.4 Å apart, so each k-point near a band edge was put on a line of 12 across the zone, at right angles to those planes. As a check, the sums were repeated with lines of half as many, and with a Fourier series that is smoother from one line to the next, each time with other random shifts. That changes the given tables of Seebeck coefficients and conductivities by 3% or less, with a coefficient's size taken as at least 86 μV/K and at most 500.", "A null Seebeck coefficient at one doping is where the Fermi level would lie over 0.5 eV beyond the gap, which wasn't calculated."]}, "run_times": {"this_property": ["r²SCAN single point, 2 runs (10 atoms): 7 s (36 k-points) and 13 s (144 k-points) on 4 vCPUs (AMD EPYC).", "r²SCAN single point with band energies (10 atoms, 36 k-points, bands at 96 k-points): 9 s on 16 vCPUs (AMD EPYC).", "r²SCAN single point with band energies (10 atoms, 36 k-points, bands at 37 k-points): 7 s on 4 vCPUs (AMD EPYC).", "r²SCAN+SOC single point with band energies, 6 runs (10 atoms, 36 k-points): from 8 s (bands at 12 k-points) to 38 s (bands at 46 k-points) on 16 vCPUs (Intel Xeon), summing to 1.9 min.", "Gaussian-process model of a hybrid's correction to the bands, 3 runs: 1 to 2 s each on 4 vCPUs (AMD EPYC), summing to 4 s.", "HSE06+SOC single point with band energies, 2 runs (10 atoms, 30 k-points, light settings): 82 s (bands at 16 k-points) and 93 s (bands at 20 k-points) on 16 vCPUs (Intel Xeon).", "r²SCAN+SOC single point with band energies, 3 runs (10 atoms, 36 k-points, bands at 146 k-points): 46 to 53 s each on 16 vCPUs (Intel Xeon), summing to 2.5 min.", "BoltzTraP2, band interpolation and Boltzmann transport, 3 runs (10 atoms, 9 bands): from 27 s (405 irreducible k-points) to 31 s (609 irreducible k-points) on 4 vCPUs (AMD EPYC), summing to 85 s.", "BoltzTraP2, band interpolation and search for valleys (10 atoms, 9 bands, 177 irreducible k-points): 4 s on 4 vCPUs (AMD EPYC).", "Together these used 2.1 vCPU-hours."]}}